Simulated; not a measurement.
{"formula": "Ba3TeO6", "space_group": "P2_1/c", "property": "band gap", "method": {"name": "HSE06, without phonons or spin–orbit coupling, but for the values that name the coupling", "program": "dft", "known_error": "In our tests on crystals other than halides to which it gave 4 to 6 eV, HSE06 missed 14 measured band gaps by 0.4 eV on average, nearly always too narrow, and 28 edges of absorption by as much, either way."}, "notes": ["The change that spin–orbit coupling makes to the gap is from HSE06 made self-consistent with it.", "Coordinates of k are in the reciprocal axes of the conventional cell."], "caution": "The crystal's structure or ground state is in some doubt; see the notes after the results.", "values": {"band_gap_eV": 5.19, "gap_type": "indirect", "valence_top_at": "zone-boundary point k = (0.5, 0, 0)", "conduction_bottom_at": "Γ", "least_direct_gap_eV": 5.3, "least_direct_gap_at": "Γ", "band_gap_with_spin_orbit_eV": 5.19, "least_direct_gap_with_spin_orbit_eV": 5.31}, "structure": {"cell": {"a": 6.24, "b": 6.228, "c": 10.688, "beta": 124.61}, "sites": [["Ba", "2a", 0, 0, 0], ["Ba", "4e", 0.261, 0.0271, 0.7519], ["Te", "2d", 0.5, 0, 0.5], ["O", "4e", 0.2069, 0.0246, 0.2887], ["O", "4e", 0.3008, 0.69, 0.0411], ["O", "4e", 0.3692, 0.2454, 0.5502]], "relaxed_in": "r²SCAN", "starting_structure": "a calculated one from the Alexandria database"}, "ground_state": {"method": "r²SCAN", "program": "dft", "energy_above_hull_meV_per_atom": 16, "band_gap_eV": 4.11, "band_gap_with_spin_orbit_eV": 4.12, "magnetic_order": "none"}, "notes_on_the_results": {"notes": ["The remaining notes are on the crystal's structure and ground state.", "The crystal lies 16 meV per atom above another structure of this formula, one built by analogy with a form of Sr₃TeO₆, in space group P-1."]}, "run_times": {"this_property": ["HSE06 single point with band energies, 2 runs (20 atoms): 11 s (12 k-points, bands at 1 k-point) and 19 s (18 k-points, bands at 9 k-points) on 16 vCPUs (AMD EPYC).", "HSE06+SOC single point with band energies (20 atoms, 12 k-points, bands at 1 k-point): 43 s on 32 vCPUs (AMD EPYC).", "Together these used 31 vCPU-minutes."]}}